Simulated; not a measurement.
{"formula": "Sn", "space_group": "Fd-3m", "property": "relaxed structure and ground state", "method": {"name": "PBEsol", "program": "VASP 6.6.1", "in_general": "The crystal is relaxed with density functional theory in VASP, a plane-wave PAW code, using PBEsol, a GGA functional, with spin. DFT starts from a learned potential's guess (PET-MAD or PET-OMat) where that lies near the starting structure, and from the starting structure too where the guess goes far. A few collinear magnetic orders are tried wherever a moment survives, and the relaxation keeps the starting symmetry unless such an order lowers it. All this is at 0 K, for perfectly ordered crystals, without zero-point energy, spin–orbit coupling, a Hubbard U or long-range dispersion forces. VASP gives the energies, forces and stresses, and our own optimiser moves the atoms and the cell, with the stress corrected for the finite cutoff."}, "structure": {"origin_choice": 2, "cell": {"a": 6.538}, "sites": [["Sn", "8a", 0.125, 0.125, 0.125]], "relaxed_in": "PBEsol", "starting_structure": "a measured one from the Crystallography Open Database", "before_relaxation": {"space_group": "Fd-3m", "origin_choice": 2, "cell": {"a": 6.491}, "sites": [["Sn", "8a", 0.125, 0.125, 0.125]]}}, "values": {"volume_Å3_per_atom": 34.93, "density_g_per_cm3": 5.64, "formation_energy_eV_per_atom": 0.03, "band_gap_eV": 0.0, "magnetic_order": "none"}, "measured": ["Measured at an unlisted temperature: a = 6.491 Å (Wyckoff, Crystal Structures, volume 1, 1963; COD 9008568). The relaxed volume is 2.2% larger."], "notes_on_the_results": {"notes": ["Relaxed Sn: space group Fd-3m, 2 atoms in the primitive cell, 34.93 Å³ per atom, 5.64 g/cm³", "Neighbours: Sn has 4 Sn at 2.83 Å [tetrahedron].", "Formation energy: 0.030 eV per atom, from white Sn (space group I4_1/amd; PBEsol puts this form 30 meV per atom lower than grey Sn).", "Magnetism: no moments survive from a start with parallel spins.", "Band gap (PBEsol): none, as the valence and conduction bands overlap, by at least 0.19 eV. The density of states at the Fermi level, averaged over about 0.1 eV, is 0.06 per eV per atom."]}, "run_times": {"this_calculation": ["VASP, PBEsol single point (2 atoms, 4×4×4 k-mesh, spin-polarised, light settings): 16 s on 16 vCPUs (AMD EPYC).", "The learned potential PET-OMat, finite-difference Hessian to precondition DFT's relaxation, 2 runs (2 atoms): 11 s each on 4 vCPUs (AMD EPYC).", "VASP, PBEsol relaxation, 2 runs (2 atoms): 19 s (9×9×9 k-mesh, 2 steps) and 33 s (12×12×12 k-mesh, 3 steps) on 16 vCPUs (AMD EPYC).", "VASP, PBEsol single point with band energies (2 atoms, 9×9×9 k-mesh, bands at 277 k-points): 27 s on 16 vCPUs (AMD EPYC).", "Together these used 27 vCPU-minutes."]}}